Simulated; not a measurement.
{"formula": "MgPd6Sb2", "space_group": "C2/m", "property": "relaxed structure and formation energy", "method": {"name": "r²SCAN", "program": "dft", "known_error": "On compounds other than oxides and halides in our tests, it missed measured formation enthalpies by 0.06 eV per atom and volumes by 1.6% on average. Its competing phases and elements may have used any of our builds. Put on one zero, their energies agreed within 0.13 meV per atom in nine of ten, but about one magnetic run in fifty ended in another state."}, "notes": ["A learned potential took the relaxation's first steps, and DFT finished it. No distortion of lower symmetry was looked for, except any that an order of spins or orbitals brings, so the crystal may be unstable against one.", "The values with spin–orbit coupling rest on a further run, with no atom moved. All the others leave it out.", "The hull is built from a list of measured and predicted phases of these elements, in the same method. Most of those were relaxed by a learned potential and then loosely by DFT, which in a few left the potential's cell as it was.", "In our tests the cohesive energies of 22 transition metals missed by 0.4 eV per atom on average, and a compound carries its elements' errors in proportion.", "The states at the Fermi level are averaged over about 0.1 eV.", "A label such as Pd1 counts that element's sites, in the structure's order.", "The formation energy is relative to hcp Mg, fcc Pd (ferromagnetic in r²SCAN, unlike the real metal; the moments lower that metal by about 10 meV per Pd atom) and rhombohedral Sb.", "Our list of phases has no other structure of this formula, so none was compared."], "structure": {"cell": {"a": 8.762, "b": 4.243, "c": 8.288, "beta": 106.08}, "sites": [["Mg", "2a", 0, 0, 0], ["Pd", "4i", 0.0025, 0, 0.3211], ["Pd", "4i", 0.3364, 0, 0.4345], ["Pd", "4i", 0.3534, 0, 0.0869], ["Sb", "4i", 0.3135, 0, 0.75]], "relaxed_in": "r²SCAN", "before_relaxation": {"source": "a calculated one from the Alexandria database", "space_group": "C2/m", "cell": {"a": 8.796, "b": 4.286, "c": 8.361, "beta": 105.54}, "sites": [["Mg", "2a", 0, 0, 0], ["Pd", "4i", 0.0019, 0, 0.3212], ["Pd", "4i", 0.3365, 0, 0.4341], ["Pd", "4i", 0.3522, 0, 0.0871], ["Sb", "4i", 0.3152, 0, 0.7496]]}}, "values": {"formation_energy_eV_per_atom": -0.487, "energy_above_hull_meV_per_atom": 46, "cohesive_energy_eV_per_atom": 3.98, "band_gap_eV": 0.0, "states_at_fermi_level_per_eV_per_atom": 0.39, "unenhanced_sommerfeld_coefficient_mJ_per_K2_per_mol_of_atoms": 0.92, "density_g_per_cm3": 10.17, "volume_Å3_per_atom": 16.45, "magnetic_order": "none", "formation_energy_with_spin_orbit_eV_per_atom": -0.479, "band_gap_with_spin_orbit_eV": 0.0, "states_at_fermi_level_with_spin_orbit_per_eV_per_atom": 0.39, "dimensions_of_bonding": 3, "is_polar": false, "nearest_neighbours_Å": {"Mg–Pd": 2.66, "Pd–Sb": 2.67}, "neighbours": {"Mg": "8 Pd (2 at 2.66, 4 at 2.68 and 2 at 2.98 Å) and 4 Sb at 3.10 Å [distorted cuboctahedron]", "Pd1": "1 Mg at 2.66 Å, 3 Sb (1 at 2.67 and 2 at 2.82 Å) and 8 Pd at 2.81 to 3.00 Å [cuboctahedron]", "Pd2": "3 Sb (1 at 2.68 and 2 at 2.73 Å) and 9 Pd at 2.77 to 3.00 Å [cuboctahedron]", "Pd3": "3 Mg (2 at 2.68 and 1 at 2.98 Å), 4 Sb (1 at 2.72, 1 at 2.86 and 2 at 3.09 Å) and 5 Pd (2 at 2.90 and 3 at 2.93 Å)", "Sb": "10 Pd at 2.67 to 3.09 Å and 2 Mg at 3.10 Å [cuboctahedron]"}, "lowest_mixture_of_other_formulas": [{"formula": "Mg2Pd5Sb", "space_group": "Pbam", "share_of_atoms": 0.444, "formation_energy_eV_per_atom": -0.639, "structure_is_from": "Alexandria"}, {"formula": "Pd8Sb3", "space_group": "R-3c", "share_of_atoms": 0.306, "formation_energy_eV_per_atom": -0.45, "structure_is_from": "the Materials Project"}, {"formula": "Pd2Sb", "space_group": "Cmc2_1", "share_of_atoms": 0.25, "formation_energy_eV_per_atom": -0.446, "structure_is_from": "the Materials Project"}], "energy_above_that_mixture_meV_per_atom": 46}, "notes_on_the_results": {"notes": ["No lower state came from starting with parallel spins."]}, "run_times": {"relaxation_and_ground_state": ["The learned potential PET-MAD, first guess at the structure, which DFT may not use (9 atoms): 16 s on 4 vCPUs (Intel Xeon).", "r²SCAN single point, 2 runs (9 atoms): 13 s (72 k-points, spin-polarised) and 13 s (240 k-points, light settings) on 4 vCPUs (AMD EPYC).", "r²SCAN single point, 3 runs (9 atoms): from 9 s to 11 s (both of those: 240 k-points, spin-polarised, light settings) on 16 vCPUs (AMD EPYC), summing to 31 s.", "r²SCAN relaxation (9 atoms, 288 k-points, 6 steps): 15 s on 16 vCPUs (AMD EPYC).", "r²SCAN single point with band energies (9 atoms, 300 k-points, bands at 432 k-points): 17 s on 16 vCPUs (AMD EPYC).", "r²SCAN single point with density of states (9 atoms, 144 k-points, 1,152-point k-mesh for the density of states): 12 s on 16 vCPUs (AMD EPYC).", "r²SCAN+SOC single point with density of states (9 atoms, 144 k-points, 1,152-point k-mesh for the density of states): 51 s on 16 vCPUs (AMD EPYC).", "Together these used 36 vCPU-minutes."]}}